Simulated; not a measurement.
{"formula": "MgVSiO5", "space_group": "P1", "property": "electronic permittivity and Born charges", "method": {"name": "HSE06 perturbation theory, with the ions held, on the structure from r²SCAN+U (U = 1 eV on V), in its magnetic order", "program": "dft", "known_error": "In our tests of HSE06 on 15 magnetic insulators, beside four in which it gave no value or didn't finish, the electronic permittivity was typically 6% from the measured one, and no crystal's mean error was much over 10%, except in two compounds of Eu, whose values were 20 and 51% too high."}, "notes": ["The indices and the reflectance, at normal incidence, hold well below the gap and above the vibrations, and the polarisability is by Clausius and Mossotti's relation. A single permittivity is a mean over directions, and the single index and the reflectance follow from the mean electronic permittivity. The principal indices are listed lowest first, and the birefringence is their spread.", "Tensors have x along a and y in the plane of a and b, and a Born tensor is that of the atom at its site's listed position, with a row for each direction of the field. An element's sites are numbered in the structure's order.", "The structure's stability wasn't tested in HSE06.", "The remaining notes are on the crystal's structure and ground state.", "r²SCAN+U can choose the wrong magnetic order, or give one to a crystal that really has none.", "A U can give moments to a compound with one d electron that really has none, as it does the metal SrVO₃, and VO₂, whose ions really pair."], "caution": "Some of these results are doubtful; see the notes after them.", "values": {"electronic_permittivity": 3.76, "refractive_index": 1.94, "principal_refractive_indices": [1.888, 1.893, 2.03], "birefringence": 0.142, "reflectance_below_the_gap": 0.102, "electronic_polarisability_Å3_per_formula_unit": 9.42, "electronic_permittivity_tensor": [[3.58, 0, -0.03], [0, 3.59, -0.09], [-0.03, -0.09, 4.1]], "born_charges_e": [{"site": "Mg1", "mean": 2.24, "tensor": [[2.38, 0.08, -0.06], [0.04, 2.26, 0.07], [0.35, -0.06, 2.08]]}, {"site": "Mg2", "mean": 2.31, "tensor": [[2.45, 0.01, 0.08], [0.12, 2.39, 0], [-0.12, 0.23, 2.1]]}, {"site": "V1", "mean": 4.8, "tensor": [[3.87, -0.1, -0.34], [0.4, 4.4, -0.57], [-0.72, -0.03, 6.13]]}, {"site": "V2", "mean": 4.72, "tensor": [[4.2, 0.26, -0.57], [0.02, 3.94, -0.64], [0.58, -0.67, 6.03]]}, {"site": "Si1", "mean": 3.57, "tensor": [[3.43, -0.36, 0.5], [-0.56, 3.7, 0.56], [-0.41, -0.16, 3.58]]}, {"site": "Si2", "mean": 3.6, "tensor": [[3.65, -0.24, 0.8], [-0.57, 3.65, 0.51], [-0.35, -0.12, 3.49]]}, {"site": "O1", "mean": -2.04, "tensor": [[-2.5, -0.61, -0.52], [-0.55, -1.66, -0.21], [-0.34, -0.09, -1.98]]}, {"site": "O2", "mean": -2.14, "tensor": [[-2.82, -0.61, -0.97], [-0.43, -1.69, -0.4], [-0.7, -0.25, -1.9]]}, {"site": "O3", "mean": -2.06, "tensor": [[-1.93, 0.51, -0.56], [0.61, -2.22, 0.71], [-0.64, 0.85, -2.02]]}, {"site": "O4", "mean": -2.11, "tensor": [[-1.55, 0.09, -0.03], [0.06, -2.86, -1.06], [0.07, -0.97, -1.93]]}, {"site": "O5", "mean": -2.42, "tensor": [[-1.63, 0.03, 0.9], [-0.14, -1.44, 1.13], [1.06, 0.79, -4.19]]}, {"site": "O6", "mean": -2.0, "tensor": [[-2.22, 0.33, 0.42], [0.25, -2.03, -0.41], [0.48, -0.25, -1.74]]}, {"site": "O7", "mean": -1.99, "tensor": [[-2.28, 0.33, 0.63], [0.25, -1.85, -0.45], [0.74, -0.54, -1.85]]}, {"site": "O8", "mean": -2.36, "tensor": [[-1.41, 0.04, 0.34], [0.1, -1.58, 1.14], [0.18, 1.4, -4.1]]}, {"site": "O9", "mean": -2.07, "tensor": [[-1.54, -0.31, -0.31], [-0.15, -2.92, -0.81], [-0.03, -0.71, -1.75]]}, {"site": "O10", "mean": -2.05, "tensor": [[-2.12, 0.54, -0.33], [0.55, -2.09, 0.44], [-0.17, 0.59, -1.94]]}]}, "structure": {"cell": {"a": 5.083, "b": 5.325, "c": 6.952, "alpha": 104.85, "beta": 101.59, "gamma": 107.94}, "sites": [["Mg", "1a", 0, 0, 0], ["Mg", "1a", 0.2895, 0.6078, 0.4971], ["V", "1a", 0.6307, 0.287, 0.2165], ["V", "1a", 0.6653, 0.2714, 0.7106], ["Si", "1a", 0.3446, 0.6012, 0.934], ["Si", "1a", 0.9569, 0.9516, 0.4463], ["O", "1a", 0.0712, 0.4888, 0.7217], ["O", "1a", 0.2538, 0.0436, 0.6333], ["O", "1a", 0.3334, 0.3871, 0.0665], ["O", "1a", 0.3471, 0.8992, 0.0738], ["O", "1a", 0.5449, 0.3568, 0.443], ["O", "1a", 0.63, 0.6429, 0.8505], ["O", "1a", 0.6799, 0.9262, 0.5355], ["O", "1a", 0.7517, 0.2213, 0.9415], ["O", "1a", 0.9424, 0.6478, 0.3051], ["O", "1a", 0.9531, 0.1491, 0.2986]], "relaxed_in": "r²SCAN+U (U = 1 eV on V)", "starting_structure": "a calculated one from the Materials Project"}, "ground_state": {"method": "r²SCAN+U", "program": "dft", "energy_above_hull_meV_per_atom": 46, "magnetic_order": "antiferromagnetic", "kind_of_order_is_decided_in_this_method": false}, "notes_on_the_results": {"notes": ["Where the gap without exact exchange is narrow or closed, as it is here, HSE06's electronic permittivity can be far off.", "The remaining notes are on the crystal's structure and ground state.", "Learned potentials relaxed some other structures of this formula and put them higher, and DFT didn't calculate them, so one may still be lower.", "The magnetic order is undecided, since the lowest states are too close to rank with confidence.", "The gap depends on the order: in r²SCAN+U and on the same k-points, another state, with a net moment of 1.0 μB per formula unit, has a gap that is 0.08 eV narrower."]}, "run_times": {"this_property": ["HSE06 single point (32 atoms, 30 k-points, spin-polarised): 17 min on 16 vCPUs (Intel Xeon).", "HSE06 DFPT permittivity and Born charges with their ground state (32 atoms, 30 k-points, further k-points of its own for the field's response, spin-polarised): 10 min on 32 vCPUs (Intel Xeon).", "Together these used 9.9 vCPU-hours."]}}